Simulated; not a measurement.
{"formula": "BaPd2Zn5", "space_group": "Immm", "property": "Bader charges", "method": {"name": "r²SCAN, with Bader's analysis of the density", "program": "our DFT code", "known_error": "In our tests on over 100 crystals, our DFT code's and VASP's mean charges of an element differed by 0.01 e in the median, and by about 0.3 e at most, in perchlorates, where our DFT code's match a calculation with all the electrons."}, "notes": ["A Bader charge is not an oxidation state: in a salt it's usually smaller, and in an alloy it also counts how the atoms share the space.", "Our own script averages the atoms' charges, and gives any maximum of the density on a bond between two like atoms of a non-metal or metalloid to those atoms.", "Electrons between the atoms, as in an electride, count as an atom's unless the density has a maximum there."], "values": {"mean_charges_e": {"Ba": 1.24, "Pd": -0.88, "Zn": 0.11}, "mean_basin_volumes_Å3": {"Ba": 26.1, "Pd": 21.7, "Zn": 17.1}}, "structure": {"cell": {"a": 4.165, "b": 7.33, "c": 10.154}, "sites": [["Ba", "2a", 0, 0, 0], ["Pd", "4j", 0.5, 0, 0.2582], ["Zn", "2d", 0.5, 0, 0.5], ["Zn", "8l", 0, 0.1799, 0.3449]], "relaxed_in": "r²SCAN", "starting_structure": "a calculated one from the Alexandria database"}, "ground_state": {"method": "r²SCAN", "program": "our DFT code", "energy_above_hull_meV_per_atom": 87, "magnetic_order": "none"}, "run_times": {"this_property": ["Our DFT code, r²SCAN single point with Bader charges (8 atoms, 576 k-points): 28 s on 4 vCPUs (AMD EPYC)."]}}